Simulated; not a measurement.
{"formula": "Ta5W", "space_group": "C2/m", "property": "plasma frequency and Fermi velocity", "method": {"name": "r²SCAN", "program": "The DFT code and BoltzTraP2 26.3.1", "known_error": "In our tests on 28 metals, its plasma frequencies missed the measured ones by 13% in the median and were mostly too high, most of all in the magnets Fe and FeSn, at 1.7 and 2.6 times the measured."}, "notes": ["BoltzTraP2 interpolated the bands from 11011 irreducible k-points. The sums over the Fermi surface are at 300 K, without spin–orbit coupling. The plasma frequency is Drude's, unscreened. All electrons are taken to have one mean free path λ, which isn't calculated. Correlations that make electrons heavier are left out."], "structure": {"cell": {"a": 10.4, "b": 3.258, "c": 6.586, "beta": 108.39}, "sites": [["Ta", "2a", 0, 0, 0], ["Ta", "4i", 0.3353, 0, 0.1734], ["Ta", "4i", 0.3394, 0, 0.6632], ["W", "2c", 0, 0, 0.5]], "relaxed_in": "r²SCAN", "starting_structure": "a calculated one from the Alexandria database"}, "values": {"plasma_frequency_eV": 7.06, "rms_fermi_velocity_1e5_m_per_s": 5.75, "resistivity_times_mean_free_path_1e-16_ohm_m2": 5.88, "lowest_plasma_frequency_eV": 5.74, "highest_plasma_frequency_eV": 7.83, "resistivity_times_mean_free_path_along_best_axis_1e-16_ohm_m2": 4.64, "resistivity_times_mean_free_path_along_worst_axis_1e-16_ohm_m2": 9.24}, "ground_state": {"method": "r²SCAN", "program": "dft", "energy_above_hull_meV_per_atom": 11, "magnetic_order": "none"}, "notes_on_the_results": {"notes": ["The plasma frequency is 7.83 eV along b, 7.42 at 3° from c and 5.74 at 3° from the normal to the bc plane, with a root mean square of 7.06. On their own k-mesh, these sums have 1.02 states per eV and atom at the Fermi level.", "The resistivity times λ is 4.64 × 10⁻¹⁶ Ω m² along b, 5.36 along c and 9.24 normal to the bc plane, with a harmonic mean of 5.88."]}, "run_times": {"this_property": ["r²SCAN single point with band energies, 15 runs (6 atoms, 480 k-points): from 5 s (bands at 218 k-points) to 27 s (bands at 1,835 k-points) on 16 vCPUs (AMD EPYC), summing to 4.0 min.", "BoltzTraP2, band interpolation and Boltzmann transport, 3 runs (6 atoms): from 7 s (8 bands, 218 irreducible k-points) to 16 s (9 bands, 1,472 irreducible k-points) on 4 vCPUs (AMD EPYC), summing to 33 s.", "BoltzTraP2, band interpolation and Boltzmann transport, 2 runs (6 atoms, 9 bands): 46 s (3,958 irreducible k-points) and 4.7 min (11,011 irreducible k-points) on 32 vCPUs.", "Together these used 4.0 vCPU-hours."]}}